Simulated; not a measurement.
{"formula": "C16H18CuO10", "space_group": "P-1", "property": "band gap", "method": {"name": "HSE06, without phonons or spin–orbit coupling", "program": "dft", "known_error": "In our tests on nine magnetic oxides of copper, HSE06's gap was always wider than the measured one, by 1.4 eV on average."}, "notes": ["The least direct gap is taken within one spin.", "HSE06's band edges were sought on its k-mesh, at points where the ground state's bands lie at or near their edges, and where its own levels pointed to a narrower gap. So a place that symmetry doesn't fix is usually taken from those bands, and is only rough.", "Excitations within a partly filled d shell can absorb light far below this gap.", "Coordinates of k are in the reciprocal axes of the conventional cell.", "The remaining notes are on the crystal's structure and ground state.", "r²SCAN binds monovalent Cu in oxides too weakly against divalent Cu and the metal, by about 0.1 eV for each Cu atom in our test against measurement. So it makes Cu₂O unstable against CuO and Cu, though the real one is stable.", "r²SCAN+rVV10 can choose the wrong magnetic order, or give one to a crystal that really has none."], "caution": "The crystal's structure or ground state is in some doubt; see the notes after the results.", "structure": {"cell": {"a": 6.994, "b": 7.291, "c": 9.723, "alpha": 69.09, "beta": 83.21, "gamma": 61.45}, "sites": [["Cu", "1a", 0, 0, 0], ["H", "2i", 0.1902, 0.4924, 0.4393], ["H", "2i", 0.2146, 0.189, 0.1284], ["H", "2i", 0.228, 0.1521, 0.6459], ["H", "2i", 0.2667, 0.8433, 0.3341], ["H", "2i", 0.2765, 0.7852, 0.7365], ["H", "2i", 0.27, 0.4061, 0.9297], ["H", "2i", 0.3051, 0.0935, 0.9098], ["H", "2i", 0.3405, 0.4067, 0.7691], ["H", "2i", 0.4094, 0.8468, 0.0258], ["C", "2i", 0.1576, 0.572, 0.1469], ["C", "2i", 0.2007, 0.3609, 0.2715], ["C", "2i", 0.2051, 0.3511, 0.4171], ["C", "2i", 0.224, 0.1772, 0.2416], ["C", "2i", 0.2285, 0.1603, 0.5322], ["C", "2i", 0.2504, 0.9859, 0.3558], ["C", "2i", 0.2516, 0.9778, 0.5019], ["C", "2i", 0.2785, 0.7777, 0.6245], ["O", "2i", 0.1088, 0.7425, 0.1814], ["O", "2i", 0.1601, 0.5824, 0.0157], ["O", "2i", 0.2914, 0.9544, 0.9472], ["O", "2i", 0.3033, 0.6089, 0.6079], ["O", "2i", 0.3527, 0.3063, 0.8719]], "relaxed_in": "r²SCAN+rVV10", "starting_structure": "a measured one from the Crystallography Open Database"}, "values": {"band_gap_eV": 3.89, "gap_type": "between opposite spins", "valence_top_at": "near k = (−0.33, 0.33, 0.17)", "conduction_bottom_at": "zone-boundary point k = (0, 0.5, 0)", "least_direct_gap_eV": 3.94, "least_direct_gap_at": "near k = (−0.33, 0.33, 0.17)", "sizes_of_the_largest_moments_within_atomic_spheres_μB": {"Cu": 0.76}}, "ground_state": {"method": "r²SCAN+rVV10", "program": "dft", "energy_above_hull_meV_per_atom": 171, "band_gap_eV": 2.05, "magnetic_order": "ferromagnetic", "kind_of_order_is_decided_in_this_method": false}, "notes_on_the_results": {"notes": ["The valence top is in the minority spin, and the conduction bottom in the other.", "The remaining notes are on the crystal's structure and ground state.", "Its volume ends 8% smaller than in the measured structure from which it began. The calculation leaves out thermal and zero-point expansion.", "The magnetic order is undecided, since the lowest states are too close to rank with confidence."]}, "run_times": {"this_property": ["HSE06 single point with band energies (45 atoms, 18 k-points, bands at 8 k-points, spin-polarised): 95 s on 16 vCPUs (Intel Xeon)."]}}